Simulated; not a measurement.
{"formula": "Fr2MnBr5", "space_group": "I4mm", "property": "magnetic ground state among collinear orders", "method": {"name": "r²SCAN+U+rVV10 (U = 1.7 eV on Mn)", "program": "dft", "known_error": "On oxides and halides with a U in our tests, it told rightly whether a magnet has a net moment or is an antiferromagnet in 158 of 184, missed measured ordered moments by 0.3 μB on average, and gave an order to 10 of 11 that really have none."}, "notes": ["The moments are spins alone, and a site's is that within a sphere whose radius is about 0.4 of its atom's shortest bond.", "A label such as Br2 counts that element's sites, in the structure's order.", "The values with spin–orbit coupling rest on a further run, with no atom moved and the spins started along c. All the others leave it out.", "Nearly all the compounds of Fr from which the hull is built are copies of like elements' compounds, so a missing competing phase is likelier than usual.", "In our tests on five chlorides and bromides, the gap in r²SCAN with a U was up to 1.5 eV too narrow."], "caution": "Some of these results are doubtful; see the notes after them.", "values": {"magnetic_order": "ferromagnetic", "kind_of_order_is_decided_in_this_method": true, "net_moment_μB_per_formula_unit": 4.0, "magnetisation_T": 0.15, "site_moments_μB": {"Mn": 3.98, "Br2": -0.06}, "with_spin_orbit": {"sizes_of_spin_moments_μB": {"Mn": 3.98}, "net_spin_moment_μB_per_formula_unit": 4.01}, "without_it_on_the_same_k_points": {"sizes_of_spin_moments_μB": {"Mn": 3.98}, "net_spin_moment_μB_per_formula_unit": 4.0}, "list_of_orders": [{"order": "parallel spins", "energy_meV_per_magnetic_atom": 0}, {"order": "spins opposed in 1/4 of the Mn–Mn pairs at 7.56 Å", "energy_meV_per_magnetic_atom": 5.4}, {"order": "spins opposed in half of the Mn–Mn pairs at 7.56 Å", "energy_meV_per_magnetic_atom": 11.0}, {"order": "spins opposed in all of the Mn–Mn pairs at 7.56 Å", "energy_meV_per_magnetic_atom": 21}]}, "structure": {"cell": {"a": 7.681, "c": 10.521}, "sites": [["Fr", "4b", 0, 0.5, 0], ["Mn", "2a", 0, 0, 0.213], ["Br", "2a", 0, 0, 0.972], ["Br", "8c", 0.2254, 0.2254, 0.2529]], "relaxed_in": "r²SCAN+U+rVV10 (U = 1.7 eV on Mn)", "starting_structure": "a guess, made by putting other elements into another crystal's structure, with its cell estimated from like compounds, by learned potentials and a fit to DFT's volumes"}, "ground_state": {"method": "r²SCAN+U+rVV10", "program": "dft", "energy_above_hull_meV_per_atom": 46}, "notes_on_the_results": {"notes": ["By their coarse meshes of k-points, the list's energies can be several meV off.", "This is the lowest state found from four collinear starts. The list's distances and energies, per Mn, are from rougher runs with fewer k-points, on the structure relaxed from parallel spins. With the two compared states relaxed and with the full k-points, the best other state of short period (spins opposed in half of the pairs at 7.56 Å) lies 10.7 meV per Mn higher. An order that turns over less often, as with two layers up and two down, or unevenly, as with one spin in four, lies closer to parallel spins, at +5.2 meV per Mn with the full k-points, but isn't counted as the best other state.", "The electrons with a U may settle in several states, and this is the lowest that a search found in this cell."]}}